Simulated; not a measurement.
{"formula": "Hg2TcBr8", "space_group": "C2/m", "property": "magnetic ground state among collinear orders", "method": {"name": "r²SCAN+rVV10", "program": "dft", "known_error": "On insulators without a U in our tests, it told rightly whether a magnet has a net moment or is an antiferromagnet in 124 of 135, missed measured ordered moments by 0.4 μB on average, and gave an order to 9 of 22 that really have none. Its competing phases and elements may have used any of our builds. Put on one zero, their energies agreed within 0.13 meV per atom in nine of ten, but about one magnetic run in fifty ended in another state."}, "notes": ["The moments are spins alone, and a site's is that within a sphere whose radius is about 0.4 of its atom's shortest bond. That holds only a third to three quarters of a 4d or 5d ion's spin.", "The values with spin–orbit coupling rest on a further run, with no atom moved and the spins started along c. All the others leave it out.", "Without a U, the gap in r²SCAN+rVV10 of a compound with moments on an open d shell can be several times too narrow."], "caution": "Some of these results are doubtful; see the notes after them.", "values": {"magnetic_order": "antiferromagnetic", "kind_of_order_is_decided_in_this_method": true, "net_moment_μB_per_formula_unit": 0.0, "site_moments_μB": {"Tc": [2.13, -2.13]}, "with_spin_orbit": {"sizes_of_spin_moments_μB": {"Tc": 2.13}}, "without_it_on_the_same_k_points": {"sizes_of_spin_moments_μB": {"Tc": 2.13}}, "list_of_orders": [{"order": "the ground state's order (spins opposed in all of the Tc–Tc pairs at 6.67 Å and all at 7.38 Å)", "energy_meV_per_magnetic_atom": -17.9}, {"order": "spins opposed in all of the Tc–Tc pairs at 6.67 Å and half at 7.38 Å", "energy_meV_per_magnetic_atom": -16.8}, {"order": "spins opposed in all of the Tc–Tc pairs at 6.67 Å and none at 7.38 Å", "energy_meV_per_magnetic_atom": -14.9}, {"order": "spins opposed in none of the Tc–Tc pairs at 6.67 Å and all at 7.38 Å", "energy_meV_per_magnetic_atom": -3.3}, {"order": "parallel spins", "energy_meV_per_magnetic_atom": 0}]}, "structure": {"cell": {"a": 12.344, "b": 8.104, "c": 6.667, "beta": 89.65}, "sites": [["Hg", "4h", 0, 0.2808, 0.5], ["Tc", "2a", 0, 0, 0], ["Br", "4i", 0.1222, 0, 0.6954], ["Br", "4i", 0.3592, 0, 0.3451], ["Br", "8j", 0.1183, 0.22, 0.1504]], "relaxed_in": "r²SCAN+rVV10", "starting_structure": "a calculated one from the Alexandria database"}, "ground_state": {"method": "r²SCAN+rVV10", "program": "dft", "energy_above_hull_meV_per_atom": 25}, "notes_on_the_results": {"notes": ["By their coarse meshes of k-points, the list's energies can be several meV off.", "Spins are opposed in all of the Tc–Tc pairs at 6.67 Å and in all at 7.38 Å. With its spins parallel, the net moment is 3.00 μB per formula unit, which counts the spin outside the spheres too.", "This is the lowest state found from 22 collinear starts. The list's distances and energies, per Tc, are from rougher runs with fewer k-points, on one structure close to the final one. With the two compared states relaxed and with the full k-points, this state lies 17.2 meV per Tc below parallel spins. The list leaves out further states.", "Parallel spins end 420 meV per Tc lower from a later start than from their first one, which may come from another structure, other moments or another filling of the orbitals."]}}